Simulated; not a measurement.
{"formula": "NdHg2", "space_group": "P6/mmm", "property": "Bader charges", "method": {"name": "r²SCAN, with Bader's analysis of the density", "program": "our DFT code", "known_error": "In our tests on ten compounds of lanthanides with 4f in the core, our DFT code's charge on the lanthanide was 0.03 to 0.08 e higher than VASP's, and no other element's differed by more."}, "notes": ["A Bader charge is not an oxidation state: in a salt it's usually smaller, and in an alloy it also counts how the atoms share the space.", "Our own script averages the atoms' charges, and gives any maximum of the density on a bond between two like atoms of a non-metal or metalloid to those atoms.", "Electrons between the atoms, as in an electride, count as an atom's unless the density has a maximum there.", "The values leave out spin–orbit coupling.", "The remaining notes are on the crystal's structure and ground state.", "A measured crystal that otherwise matches it is reported with a distortion to a lower symmetry, which the calculated one lacks.", "Nd is calculated as trivalent, with its 4f electrons held in the core, so their moment and levels are left out. Its PAW file is pslibrary's, regenerated with an added f projector that was set by agreement with VASP.", "The ground state's values with spin–orbit coupling are our DFT code's without it, plus the changes that VASP finds in r²SCAN, since our DFT code can't add it with our PAW files that hold 4f electrons in the core."], "structure": {"cell": {"a": 4.952, "c": 3.577}, "sites": [["Nd", "1a", 0, 0, 0], ["Hg", "2d", "1/3", "2/3", 0.5]], "relaxed_in": "r²SCAN", "starting_structure": "a measured one from the Crystallography Open Database"}, "values": {"mean_charges_e": {"Nd": 1.49, "Hg": -0.74}, "mean_basin_volumes_Å3": {"Nd": 21.6, "Hg": 27.2}}, "ground_state": {"method": "r²SCAN", "program": "our DFT code", "energy_above_hull_meV_per_atom": 0, "magnetic_order_without_4f_moments": "none"}, "notes_on_the_results": {"notes": ["The remaining notes are on the crystal's structure and ground state.", "The crystal's relaxation began in space group P-3m1 with 3 atoms in the primitive cell, and ended within 0.03 Å of the higher symmetry of space group P6/mmm."]}, "run_times": {"this_property": ["Our DFT code, r²SCAN single point with Bader charges (3 atoms, 3,087 k-points): 15 s on 4 vCPUs (AMD EPYC)."]}}